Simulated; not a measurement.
{"formula": "YRuF6", "space_group": "C2/m", "property": "orbital make-up of the electronic states", "method": {"name": "r²SCAN, with Löwdin's projections of the states", "program": "our DFT code", "known_error": "In our tests on 61 crystals, our DFT code and VASP agreed within 0.05 eV on a centre and 1 point on a share nine times in ten, but another choice of orbitals often changes a share by 10 to 60% of itself, and typically moves a centre by 0.1 eV, or by 0.3 for an early metal's d and 0.7 for a metal's p."}, "notes": ["Our DFT code projects the states on free atoms' orbitals, made orthogonal by Löwdin's method, and our own script averages over energy, so counts and shares are approximate.", "A shell's centre is the mean energy of the middle 80% of its filled states, over all its element's atoms, and its marks are the means around their 10% and 90% points. Its count includes its share of the bonds, so a formally empty shell has one too.", "What a shell has below the lowest energy that is counted, as in the 2s bands of N, O and F, is left out, so its count can be short.", "Energies are from the valence-band top, and states are counted down to −12 eV. A shell may have gaps between its marks, so its centre is a mean and needn't be a level. Weight in a distant band can pull a mark far out, and the centre too.", "The shares of the highest filled and the lowest empty state are means over any states that are degenerate with them. Those within 0.3 eV can differ, since a flatter band nearby can outweigh that state.", "The rest of the states lies in shells that aren't named, such as most elements' outer s, or in no orbital, as between the atoms. Most metals' empty p shells aren't projected on, so their neighbours' counts and shares take in part of that weight.", "The d shell of Y is wide enough to take in part of the neighbours' states, so its weight in the filled states can be too high.", "The remaining notes are on the crystal's structure and ground state.", "r²SCAN can choose the wrong magnetic order, or give one to a crystal that really has none."], "caution": "The crystal's structure or ground state is in some doubt; see the notes after the results.", "structure": {"cell": {"a": 9.781, "b": 5.869, "c": 5.658, "beta": 124.69}, "sites": [["Y", "2a", 0, 0, 0], ["Ru", "2d", 0, 0.5, 0.5], ["F", "4i", 0.2587, 0, 0.1564], ["F", "8j", 0.0505, 0.2619, 0.314]], "relaxed_in": "r²SCAN", "starting_structure": "a calculated one from the Alexandria database"}, "values": {"filled_shells": {"Y 4d": {"electrons_per_atom": 0.9, "centre_eV": -5.93, "lower_mark_eV": -7.5, "upper_mark_eV": -3.5}, "Ru 4d": {"electrons_per_atom": 6.0, "centre_eV": -2.25, "lower_mark_eV": -7.1, "upper_mark_eV": 0.0}, "F 2p": {"electrons_per_atom": 5.6, "centre_eV": -5.41, "lower_mark_eV": -7.0, "upper_mark_eV": -4.3}}, "shares_within_0.3_eV_of_the_valence_band_top_percent": {"Ru 4d": 81, "F 2p": 17, "Y 4d": 1, "the rest": 1}, "shares_within_0.3_eV_of_the_conduction_band_bottom_percent": {"Ru 4d": 84, "F 2p": 13, "Y 4d": 2, "the rest": 1}, "shares_of_the_highest_filled_state_percent": {"Ru 4d": 81, "F 2p": 18, "the rest": 1}, "shares_of_the_lowest_empty_state_percent": {"Ru 4d": 84, "F 2p": 10, "Y 4d": 5, "the rest": 1}}, "ground_state": {"method": "r²SCAN", "program": "our DFT code", "energy_above_hull_meV_per_atom": 84, "magnetic_order": "antiferromagnetic", "kind_of_order_is_decided_in_this_method": false}, "notes_on_the_results": {"notes": ["The remaining notes are on the crystal's structure and ground state.", "The crystal's relaxation began in space group Fm-3m with 8 atoms in the primitive cell, and didn't keep that symmetry.", "The magnetic order is undecided, since the lowest states are too close to rank with confidence.", "The gap depends on the order: in r²SCAN and on the same k-points, another state, with a net moment of 1.0 μB per formula unit, has a gap that is 0.08 eV narrower.", "Without a U, the gap in r²SCAN of a compound with moments on an open d shell can be several times too narrow.", "The ground state leaves out spin–orbit coupling, which is strong on Ru, and can change or remove the moments, and with them the order and any gap."]}, "run_times": {"this_property": ["Our DFT code, r²SCAN single point with density of states (32 atoms, 108 k-points, 600-point k-mesh for the density of states, spin-polarised): 5.2 min on 16 vCPUs (AMD EPYC)."]}}